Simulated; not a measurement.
{"what": "the O 1s, Si 2p and N 1s XPS lines at a defect", "defect": "interstitial O", "place": "2.9 Å into the amorphous Si₃N₄ from interface 1, Si₃N₄ under SiO₂", "stack": "SiO₂ on Si₃N₄", "series": ["XPS lines: interstitial O in a stack of SiO₂ on Si₃N₄, by its depth at interface 1, Si₃N₄ under SiO₂"], "model": "The clean cell has 264 atoms and is 11.3 × 11.3 Å in the plane. It repeats 14 Å of amorphous Si₃N₄ and 12 Å of amorphous SiO₂, with no vacuum. The two glasses are one small, fully bonded network, of about 2.8 g/cm³ in the nitride and 2.3 in the oxide. 7% of the nitride's atoms are H, which its band edges and permittivity leave out. The cell is one of 48 networks that were annealed by switching bonds under a model of springs, with 11 H atoms on chosen sorts of site. The learned potential PET-MAD relaxed the lowest, and r²SCAN chose among eight for a low energy, a clean gap and a usual density. The cell was aged until 47 anneals and pushes with PET-MAD proposed nothing that r²SCAN put 0.01 eV lower. r²SCAN then relaxed its atoms and its period. A real interface has many local structures, and this is only one.", "method": "XPS binding energies by ΔSCF in VASP 6.6.1, with plane waves to 420 eV and PAW potentials, in the screened hybrid HSE06, the meta-GGA r²SCAN and the GGA PBEsol, each self-consistent. A binding energy is the total energy with one core electron taken from one atom, less the ground state's, with the atoms held. The valence electrons relax about the hole. The hole is spherical and has no spin, and the other core electrons are frozen, so there are no multiplets, spin–orbit splittings, satellites or widths. The structures were relaxed beforehand in our DFT code's HSE06. The runs have the one k-point (¼, ¼, ¼). The electron leaves the cell, and the hole's periodic images are removed by this study's own solution of Komsa and Pasquarello's model, with the layers' calculated optical permittivities. That leaves a lone hole at its nearest interface, with the thick layer on each side going on for ever, and with any layer of under 8.5 Å between them as it is. No layer has free carriers. The defect has the lowest form that a search found near its site, from starts that were built by rule or proposed by learned potentials. It's named as it was built, and its bonds show what it became. Only a few of the added and near atoms have a hole. Most near ones were picked for a bond to an added atom or for the largest change of their potential in our DFT code, so they aren't typical. Each charge has the spin that a search for lower electronic states found in our DFT code, and keeps it with the hole. Of the charges that stayed at the defect, those given are up to three that HSE06 has lowest as the Fermi level crosses the gap of amorphous Si₃N₄, with the one at its top, and the neutral one of a bare O vacancy. None under −4 was tried, and those over +4 only for some impurities and added protons. The defect's own images are removed by that model too, with static permittivities, and its cell is lined up with the clean stack at the far atoms. The PAW files are H, N, O and Si_GW. VASP's warning from BRMIX comes once, as a charged cell's run starts from neutral atoms' densities, and is harmless there. Where mixing didn't settle, a run went on by direct minimisation, and any error from FEXCP is that first try's.", "known_errors": "Against measurements, this study's HSE06 values (r²SCAN's at metals) were off on average by 0.32 eV (28.4%) in 55 shifts of atoms at interfaces or defects (with the right sign in 50 of the 51 of 0.3 eV or more), 0.33 eV (12.1%) in 16 shifts between layers (with the right sign in 16 of the 16 of 0.3 eV or more) and 0.42 eV (42% of a typical shift of 1 eV) in 38 lines counted from another element's or from a metal's Fermi level. Our marks are 25% with nine right signs in ten for each of the first two groups, and 0.5 eV for the third. By those, the first misses. Without GeO₂'s values, whose miss led us to change Ge's PAW file, the first group was 0.29 eV (26.6%) off, and the first misses. 49 more measured values have no calculated one. A measured peak's assignment to a bonding is itself often inferred, and some were measured on another shell, as Ga's and Ge's 3d. Of the shifts in the first two groups, O's 12 were 0.50 eV (32.1%) off; Si's 36 were 0.20 eV (10.8%) off. As a test of the frozen core, HSE06's shifts between gas molecules were set against all-electron ΔSCF in PySCF: O 1s was, on average over 15 shifts, 0.02 eV (1%) off; Si 2p was, on average over 5 shifts, 0.26 eV (12%) too large; N 1s was, on average over 5 shifts, 0.07 eV (2%) off. In r²SCAN, a cell of twice the area moved six shifts in three clean stacks by up to 0.04 eV (4% of a shift of 1 eV), and a 4 × 4 mesh of k-points by up to 0.01. A shift between two layers includes this model's interface dipole. Its error can only be judged from the band offsets, which have the functional's own error too. In our DFT code's HSE06 its barrier for holes from amorphous Si₃N₄ into amorphous SiO₂, as a mean over its interfaces, is 0.28 eV (11%) under one laboratory's measurement. Over this study's defects the size checks average 0.02, 0.03 and 0.07 eV at charges 0, ±1 and ±2 (about 9, 3 and 6% of the initial-state changes), though far-reaching forms have none. At ±3 and ±4, where few have one, the correction for the defect's images averages 0.4 eV (25%). No higher charge has one, so those are the least sure. ", "notes": ["With the defect in charge +1, N49 lies 1.5 Å from its own site in the clean stack.", "With the defect in charge 0, N49 lies 1.5 Å from its own site in the clean stack.", "With the defect in charge −2, in a cell of twice the area, where it may have relaxed to another form, the potential at these atoms differs by up to 0.63 eV in our DFT code's HSE06.", "An unpaired electron splits the lines of the atoms that it lies on, and the values are of the mean.", "No value is given where the hole pulls an empty level under the filled ones, and draws electrons into it, which sudden photoemission need not do. That is so in r²SCAN and PBEsol for O265 in charge +1 and N49 in charge +1, and in PBEsol for Si127 in charge +1.", "No value is given where it wasn't run, as r²SCAN's hole had drawn electrons into an empty level. That is so in HSE06 for N49 in charge +1."], "conventions": "A shift is positive where the binding energy is higher, and counts from a layer's mean line in the clean stack: O 1s from that of the amorphous SiO₂ and Si 2p and N 1s from that of the amorphous Si₃N₄. A mean line is that of the layer's regular inner atoms, with their mean initial state and the mean screening of up to three of them. A shift's initial-state part is that of the core's Kohn–Sham level in the ground state, and its final-state part is the rest, which comes from how the hole is screened. Each binding energy is calculated as a difference from the same line in a gas, and put on an absolute scale by the measured O 1s at 539.9 eV in H₂O (as given in Huang, J. Chem. Theory Comput., 20, 7990, 2024), Si 2p at 107.3 eV in SiH₄ (as given in Ozaki, arXiv:1607.05544, 2016) and N 1s at 405.56 eV in NH₃ (as given in Huang, J. Chem. Theory Comput., 20, 7990, 2024). A shift uses no measured value. The valence edge of amorphous Si₃N₄ is its bulk's, at the layer's middle in the clean stack, in each functional's own bands, and a crystal's includes spin–orbit coupling. Its distance from this cell's last filled level is our DFT code's, with r²SCAN's for PBEsol. A measurement from the Fermi level is higher by that level's height over the edge. An IAO charge is an atom's charge in our DFT code's intrinsic atomic orbitals, in HSE06, without the hole. Atoms keep their numbers in the clean stack. A depth counts from the plane that divides two layers, which an interface's own atoms can lie on either side of. Both interfaces are Si₃N₄ under SiO₂. Added atoms follow the last. A change is an atom's binding energy with the defect, less its own in the clean stack. Places in Å count from the defect's centre, with z across the layers. A size check is what a cell of twice the area, relaxed again, would add to a line's initial-state part, going by the potential at that atom in our DFT code's HSE06. The values don't include it.", "mean_lines_of_the_clean_stack": [{"line": "Si 2p", "layer": "amorphous Si₃N₄", "inner_atoms": 32, "of_which_a_hole_counts_in_the_mean": 3, "shift_eV": "the zero", "Si 2p binding energy from the valence edge of amorphous Si₃N₄, eV": {"HSE06": 100.42, "r²SCAN": 100.98, "PBEsol": 101.09}, "standard_deviation_of_their_initial_state_shifts_in_PBEsol_eV": 0.3, "slope_of_the_layer's_initial_state_shifts_along_z_in_PBEsol_eV_per_nm": 0.0, "part of the line that is screening by the other layers, in the continuum model, eV": 0.04}, {"line": "N 1s", "layer": "amorphous Si₃N₄", "inner_atoms": 42, "of_which_a_hole_counts_in_the_mean": 3, "shift_eV": "the zero", "N 1s binding energy from the valence edge of amorphous Si₃N₄, eV": {"HSE06": 395.91, "r²SCAN": 396.47, "PBEsol": 396.85}, "standard_deviation_of_their_initial_state_shifts_in_PBEsol_eV": 0.38, "slope_of_the_layer's_initial_state_shifts_along_z_in_PBEsol_eV_per_nm": 0.0, "part of the line that is screening by the other layers, in the continuum model, eV": 0.05}, {"line": "Si 2p", "layer": "amorphous SiO₂", "inner_atoms": 17, "of_which_a_hole_counts_in_the_mean": 3, "shift_eV": {"HSE06": 1.57, "r²SCAN": 1.61, "PBEsol": 1.51}, "Si 2p binding energy from the valence edge of amorphous Si₃N₄, eV": {"HSE06": 101.99, "r²SCAN": 102.59, "PBEsol": 102.6}, "standard_deviation_of_their_initial_state_shifts_in_PBEsol_eV": 0.21, "slope_of_the_layer's_initial_state_shifts_along_z_in_PBEsol_eV_per_nm": 0.02, "part of the line that is screening by the other layers, in the continuum model, eV": -0.1}, {"line": "O 1s", "layer": "amorphous SiO₂", "inner_atoms": 36, "of_which_a_hole_counts_in_the_mean": 3, "shift_eV": "the zero", "O 1s binding energy from the valence edge of amorphous Si₃N₄, eV": {"HSE06": 530.97, "r²SCAN": 531.64, "PBEsol": 531.89}, "standard_deviation_of_their_initial_state_shifts_in_PBEsol_eV": 0.14, "slope_of_the_layer's_initial_state_shifts_along_z_in_PBEsol_eV_per_nm": 0.02, "part of the line that is screening by the other layers, in the continuum model, eV": -0.1}], "the_same_atoms_in_the_clean_stack": [{"atom": "Si127", "place": "3.3 Å into the amorphous Si₃N₄ from interface 1", "bonds_angstrom": {"N49": 1.741, "N5": 1.75, "N15": 1.755, "N23": 1.76}, "iao_charge": 1.48, "Si 2p shift, eV": {"HSE06": 0.33, "r²SCAN": 0.32, "PBEsol": 0.31}, "parts_of_PBEsol's_shift_eV": {"initial_state": 0.28, "final_state": 0.03}}, {"atom": "N49", "place": "4.1 Å into the amorphous Si₃N₄ from interface 1", "bonds_angstrom": {"Si174": 1.661, "Si127": 1.741, "Si96": 1.809}, "bond_angles_degrees": [94, 99, 130], "iao_charge": -1.11, "N 1s shift, eV": {"HSE06": -0.11, "r²SCAN": -0.13, "PBEsol": -0.12}, "parts_of_PBEsol's_shift_eV": {"initial_state": -0.19, "final_state": 0.07}}], "with_the_defect": [{"charge": "+1", "net_spin_moment_mu_B": 1, "hirshfeld_spins_in_dft's_HSE06": {"N31": 0.41, "N49": 0.32}, "Fermi levels at which our DFT code's HSE06 has it lowest of the charges that stayed at the defect, in eV over the valence edge of amorphous Si₃N₄ where that layer comes nearest, in a gap of 4.44 eV": [0.0, 0.48], "place": "2.9 Å into the amorphous Si₃N₄ from interface 1", "new_bonds_angstrom": {"N31–N49": 1.33, "Si127–O265": 1.63, "Si174–O265": 1.6}, "broken_bonds_angstrom": {"N31–Si174": 2.81, "N49–Si127": 3.43}, "atoms_with_a_hole": [{"atom": "O265", "which": "added", "place": "2.9 Å into the amorphous Si₃N₄ from interface 1", "bonds_angstrom": {"Si174": 1.601, "Si127": 1.627}, "bond_angles_degrees": [122], "iao_charge": -0.89, "O 1s shift, eV": {"HSE06": 0.08}, "size_check_eV": 0.01}, {"atom": "Si127", "which": "bonded to the added O", "place": "3.1 Å into the amorphous Si₃N₄ from interface 1", "bonds_angstrom": {"O265": 1.627, "N15": 1.717, "N23": 1.747, "N5": 1.799}, "iao_charge": 1.56, "Si 2p shift, eV": {"HSE06": 1.21, "r²SCAN": 1.17}, "change_eV": {"HSE06": 0.88, "r²SCAN": 0.85}, "size_check_eV": -0.01}, {"atom": "N49", "which": "2.6 Å from the defect's centre", "place": "5.2 Å into the amorphous Si₃N₄ from interface 1", "bonds_angstrom": {"N31": 1.335, "Si174": 1.74, "Si96": 1.787}, "bond_angles_degrees": [110, 115, 132], "iao_charge": -0.57, "size_check_eV": 0.04}], "near_atoms_angstrom": {"O265": [0.0, 0.0, 0.0], "Si174": [0.47, -1.06, -1.1], "Si127": [-1.36, 0.88, -0.18], "N49": [1.15, -0.04, -2.34], "N15": [-1.19, 2.14, 0.98], "N23": [-2.66, -0.28, -0.12], "N7": [-0.85, -1.7, -1.93], "N25": [1.65, -2.08, -0.56], "N5": [-1.24, 1.57, -1.84], "N32": [1.27, -1.58, 2.18], "O210": [0.54, 0.89, 2.85], "Si96": [0.03, 1.2, -2.98], "Si173": [-2.45, -1.64, -1.3], "Si169": [-0.31, 2.2, 2.51], "O255": [-1.61, -1.6, 2.57], "Si108": [-0.2, -2.41, 2.45], "Si144": [3.17, -1.4, -0.2]}, "PBEsol's initial-state changes of the near atoms' lines, with no hole, eV": {"Si174 2p": 0.55, "Si127 2p": 0.7, "N15 1s": 0.17, "N23 1s": 0.32, "N7 1s": 0.48, "N25 1s": 0.45, "N5 1s": 1.46, "N32 1s": 0.33, "O210 1s": 0.26, "Si96 2p": 0.8, "Si173 2p": 0.11, "Si169 2p": 0.18, "O255 1s": 0.34, "Si108 2p": 0.34, "Si144 2p": 0.61}}, {"charge": "0", "net_spin_moment_mu_B": 0, "Fermi levels at which our DFT code's HSE06 has it lowest of the charges that stayed at the defect, in eV over the valence edge of amorphous Si₃N₄ where that layer comes nearest, in a gap of 4.44 eV": [3.0], "place": "2.9 Å into the amorphous Si₃N₄ from interface 1", "new_bonds_angstrom": {"N31–N49": 1.45, "Si127–O265": 1.62, "Si174–O265": 1.61}, "broken_bonds_angstrom": {"N31–Si174": 2.88, "N49–Si127": 3.42}, "atoms_with_a_hole": [{"atom": "O265", "which": "added", "place": "2.9 Å into the amorphous Si₃N₄ from interface 1", "bonds_angstrom": {"Si174": 1.613, "Si127": 1.618}, "bond_angles_degrees": [121], "iao_charge": -0.9, "O 1s shift, eV": {"HSE06": -0.64, "r²SCAN": -0.65, "PBEsol": -0.64}, "parts_of_PBEsol's_shift_eV": {"initial_state": -0.04, "final_state": -0.6}, "size_check_eV": 0.0}, {"atom": "Si127", "which": "bonded to the added O", "place": "3.1 Å into the amorphous Si₃N₄ from interface 1", "bonds_angstrom": {"O265": 1.618, "N15": 1.727, "N23": 1.753, "N5": 1.793}, "iao_charge": 1.56, "Si 2p shift, eV": {"HSE06": 0.67, "r²SCAN": 0.67, "PBEsol": 0.62}, "parts_of_PBEsol's_shift_eV": {"initial_state": 0.46, "final_state": 0.16}, "change_eV": {"HSE06": 0.34, "r²SCAN": 0.35, "PBEsol": 0.31}, "parts_of_PBEsol's_change_eV": {"initial_state": 0.19, "final_state": 0.12}, "size_check_eV": -0.02}, {"atom": "N49", "which": "2.6 Å from the defect's centre", "place": "5.2 Å into the amorphous Si₃N₄ from interface 1", "bonds_angstrom": {"N31": 1.454, "Si174": 1.685, "Si96": 1.733}, "bond_angles_degrees": [104, 114, 133], "iao_charge": -0.79, "N 1s shift, eV": {"HSE06": 1.17, "r²SCAN": 1.15, "PBEsol": 1.17}, "parts_of_PBEsol's_shift_eV": {"initial_state": 1.0, "final_state": 0.17}, "change_eV": {"HSE06": 1.28, "r²SCAN": 1.27, "PBEsol": 1.29}, "parts_of_PBEsol's_change_eV": {"initial_state": 1.2, "final_state": 0.09}, "size_check_eV": 0.01}], "near_atoms_angstrom": {"O265": [0.0, 0.0, 0.0], "Si174": [0.52, -0.99, -1.16], "Si127": [-1.33, 0.89, -0.21], "N49": [1.19, 0.01, -2.34], "N15": [-1.17, 2.16, 0.95], "N23": [-2.65, -0.26, -0.14], "N7": [-0.83, -1.68, -1.92], "N25": [1.65, -2.06, -0.57], "N5": [-1.21, 1.58, -1.86], "N32": [1.28, -1.56, 2.17], "O210": [0.56, 0.91, 2.84], "Si173": [-2.42, -1.63, -1.32], "Si96": [0.09, 1.18, -3.0], "Si169": [-0.29, 2.22, 2.47], "Si108": [-0.19, -2.4, 2.42], "O255": [-1.6, -1.59, 2.56], "Si144": [3.18, -1.39, -0.25]}, "PBEsol's initial-state changes of the near atoms' lines, with no hole, eV": {"Si174 2p": -0.28, "Si127 2p": 0.19, "N49 1s": 1.2, "N15 1s": -0.2, "N23 1s": -0.14, "N7 1s": -0.25, "N25 1s": -0.23, "N5 1s": 0.93, "N32 1s": -0.03, "O210 1s": -0.06, "Si173 2p": -0.4, "Si96 2p": -0.04, "Si169 2p": -0.11, "Si108 2p": 0.03, "O255 1s": 0.03, "Si144 2p": 0.04}}, {"charge": "−2", "net_spin_moment_mu_B": 0, "place": "3.2 Å into the amorphous Si₃N₄ from interface 1", "new_bonds_angstrom": {"Si173–O265": 1.64, "Si174–O265": 1.67}, "broken_bonds_angstrom": {"N23–Si173": 3.11, "N31–Si174": 2.97}, "atoms_with_a_hole": [{"atom": "O265", "which": "added", "place": "3.2 Å into the amorphous Si₃N₄ from interface 1", "bonds_angstrom": {"Si173": 1.639, "Si174": 1.667}, "bond_angles_degrees": [95], "iao_charge": -0.91, "O 1s shift, eV": {"HSE06": -2.38, "r²SCAN": -2.38, "PBEsol": -2.27}, "parts_of_PBEsol's_shift_eV": {"initial_state": -1.43, "final_state": -0.84}, "size_check_eV": 0.16}, {"atom": "Si127", "which": "2.8 Å from the defect's centre", "place": "3.4 Å into the amorphous Si₃N₄ from interface 1", "bonds_angstrom": {"N23": 1.654, "N5": 1.763, "N15": 1.787, "N49": 1.803}, "iao_charge": 1.45, "Si 2p shift, eV": {"HSE06": -1.41, "r²SCAN": -1.39, "PBEsol": -1.31}, "parts_of_PBEsol's_shift_eV": {"initial_state": -1.31, "final_state": 0.0}, "change_eV": {"HSE06": -1.74, "r²SCAN": -1.72, "PBEsol": -1.62}, "parts_of_PBEsol's_change_eV": {"initial_state": -1.59, "final_state": -0.03}, "size_check_eV": 0.63}, {"atom": "N49", "which": "2.6 Å from the defect's centre", "place": "4.0 Å into the amorphous Si₃N₄ from interface 1", "bonds_angstrom": {"Si174": 1.66, "Si96": 1.778, "Si127": 1.803}, "bond_angles_degrees": [97, 114, 115], "iao_charge": -1.09, "N 1s shift, eV": {"HSE06": -1.34, "r²SCAN": -1.33, "PBEsol": -1.25}, "parts_of_PBEsol's_shift_eV": {"initial_state": -1.29, "final_state": 0.04}, "change_eV": {"HSE06": -1.22, "r²SCAN": -1.2, "PBEsol": -1.13}, "parts_of_PBEsol's_change_eV": {"initial_state": -1.1, "final_state": -0.03}, "size_check_eV": 0.29}], "near_atoms_angstrom": {"O265": [0.0, 0.0, 0.0], "Si173": [-0.86, -0.41, -1.33], "Si174": [1.38, 0.42, -0.84], "N7": [0.71, -0.37, -2.22], "N67": [1.01, -1.88, 1.48], "N49": [1.34, 2.08, -0.86], "N44": [-1.95, -1.61, -0.8], "N23": [-1.61, 2.14, 0.29], "N25": [2.74, -0.33, -0.2], "Si127": [-0.16, 2.8, -0.16], "O255": [-0.34, 0.11, 2.96], "Si106": [2.33, -1.89, 0.34], "N39": [-1.95, 0.51, -2.27], "Si108": [1.03, -0.71, 2.76], "N61": [-2.65, -0.16, 1.57], "Si128": [-2.47, -1.67, 0.82], "Si188": [-3.03, 1.46, 0.8]}, "PBEsol's initial-state changes of the near atoms' lines, with no hole, eV": {"Si173 2p": -1.15, "Si174 2p": -1.36, "N7 1s": -1.39, "N67 1s": -1.21, "N49 1s": -1.1, "N44 1s": -1.14, "N23 1s": -2.94, "N25 1s": -1.07, "Si127 2p": -1.59, "O255 1s": -0.89, "Si106 2p": -0.82, "N39 1s": -0.74, "Si108 2p": -0.88, "N61 1s": -0.88, "Si128 2p": -0.63, "Si188 2p": -2.13}}], "agreement_of_the_functionals_on_the_changes": {"margin": 0.1, "all methods": {"on_each_atom's_sign": {"agree": 5, "disagree": 0}, "on_each_pair's_order": {"agree": 10, "disagree": 0}}, "r²SCAN against HSE06": {"on_each_atom's_sign": {"agree": 5, "disagree": 0}, "on_each_pair's_order": {"agree": 10, "disagree": 0}, "mean_difference": 0.002, "mean_absolute_difference_as_percent_of_the_mean_size": 1.6, "mean_absolute_difference_in_changes_between_atoms_as_percent_of_their_mean_size": 1.6}, "PBEsol against HSE06": {"on_each_atom's_sign": {"agree": 4, "disagree": 0}, "on_each_pair's_order": {"agree": 6, "disagree": 0}, "mean_difference": 0.0475, "mean_absolute_difference_as_percent_of_the_mean_size": 5.5, "mean_absolute_difference_in_changes_between_atoms_as_percent_of_their_mean_size": 5.0}}, "median minutes for one hole on 32 CPUs, with each functional starting from the last one's orbitals": {"PBEsol": 3.4, "r²SCAN": 3.9, "HSE06": 16.4}, "run_times": ["single points of the ground state in VASP, in PBEsol, then r²SCAN, then HSE06, 4 runs (264 to 265 atoms): 1,728 to 5,984 s each on 32 vCPUs (AMD EPYC, Intel Xeon).", "single points with a core hole in VASP, in PBEsol, then r²SCAN, then HSE06, 22 runs (264 to 265 atoms): 1,031 to 5,600 s each on 32 vCPUs (AMD EPYC, Intel Xeon).", "single points with a core hole in VASP, in PBEsol, then r²SCAN (265 atoms): 1,524 s on 32 vCPUs (AMD EPYC)."]}